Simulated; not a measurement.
{"formula": "C2H6MgO6", "space_group": "Pbca", "property": "relaxed structure and formation energy", "method": {"name": "r²SCAN+rVV10", "program": "dft", "known_error": "On molecular and organic crystals with hydrogen in our tests, none with a Hubbard U, it put 14 formation energies 0.1 eV per atom below their measured enthalpies, and made volumes 5% too small, on average. Its competing phases and elements may have used any of our builds. Put on one zero, their energies agreed within 0.13 meV per atom in nine of ten, but about one magnetic run in fifty ended in another state."}, "notes": ["A learned potential took the relaxation's first steps, and DFT finished it. No distortion of lower symmetry was looked for, except any that an order of spins or orbitals brings, so the crystal may be unstable against one.", "The hull is built from a list of measured and predicted phases of these elements, in the same method. Most of those were relaxed by a learned potential and then loosely by DFT, which in a few left the potential's cell as it was.", "The formation energy leaves out zero-point energy, which matters with so much hydrogen.", "An organic compound can lie far above the hull and still keep, since its bonds change only over high barriers.", "The groups are judged by their atoms' distances, and leave out bonds to metals.", "A label such as H1 counts that element's sites, in the structure's order.", "The formation energy is relative to hcp Mg, H₂ molecules, graphite and O₂ molecules.", "Another structure of this formula may hold other molecules, as an isomer does, and then isn't a form of the same compound.", "The gap in r²SCAN+rVV10 is typically 20 to 30% too narrow, by our tests."], "structure": {"cell": {"a": 7.104, "b": 8.652, "c": 8.446}, "sites": [["Mg", "4a", 0, 0, 0], ["H", "8c", 0.0829, 0.1703, 0.314], ["H", "8c", 0.1409, 0.0054, 0.6218], ["H", "8c", 0.1506, 0.6179, 0.9834], ["C", "8c", 0.0206, 0.2414, 0.7358], ["O", "8c", 0.0191, 0.1032, 0.7826], ["O", "8c", 0.0429, 0.7167, 0.3963], ["O", "8c", 0.2158, 0.5297, 0.032]], "relaxed_in": "r²SCAN+rVV10", "before_relaxation": {"source": "a calculated one from the Materials Project", "space_group": "Pbca", "cell": {"a": 7.558, "b": 8.755, "c": 8.537}, "sites": [["Mg", "4a", 0, 0, 0], ["H", "8c", 0.0696, 0.1727, 0.3126], ["H", "8c", 0.1547, 0.0073, 0.6192], ["H", "8c", 0.1617, 0.6158, 0.9817], ["C", "8c", 0.0164, 0.2383, 0.7332], ["O", "8c", 0.0214, 0.1, 0.7789], ["O", "8c", 0.0438, 0.7203, 0.3989], ["O", "8c", 0.2279, 0.5312, 0.0323]]}}, "values": {"formation_energy_eV_per_atom": -1.318, "energy_above_hull_meV_per_atom": 76, "cohesive_energy_eV_per_atom": 4.54, "band_gap_eV": 5.53, "gap_is_direct": true, "least_direct_gap_eV": 5.53, "density_g_per_cm3": 1.92, "volume_Å3_per_atom": 8.65, "magnetic_order": "none", "covalent_groups_of_non_metals_per_formula_unit": {"CHO2": 2, "H2O": 2}, "dimensions_of_bonding": 2, "is_polar": false, "nearest_neighbours_Å": {"H–O": 0.97, "H–C": 1.1, "C–O": 1.26, "Mg–O": 2.05}, "neighbours": {"Mg": "6 O (4 at 2.05 and 2 at 2.09 Å) [MgO₆ octahedron]", "H1": "1 C at 1.10 Å", "H2 and H3": "1 O at 0.97 to 0.98 Å, facing 1 O at 1.78 to 1.82 Å (O–H···O 170 to 177°)", "C": "1 H at 1.10 Å and 2 O at 1.26 Å (O–C–O 123°)", "O1 and O2": "1 C at 1.26 Å and 1 Mg at 2.05 to 2.09 Å", "O3": "2 H at 0.97 and 0.98 Å (108° apart) and 1 Mg at 2.05 Å"}, "lowest_mixture_of_other_formulas": [{"formula": "H2O", "space_group": "R-3", "share_of_atoms": 0.6, "formation_energy_eV_per_atom": -1.067, "structure_is_from": "the Materials Project"}, {"formula": "MgCO3", "space_group": "R-3c", "share_of_atoms": 0.333, "formation_energy_eV_per_atom": -2.26, "structure_is_from": "the Materials Project"}, {"formula": "C", "share_of_atoms": 0.067}], "energy_above_that_mixture_meV_per_atom": 76}, "notes_on_the_results": {"notes": ["The strongest bonds, judged by their lengths, form layers, and the shortest contact between those is H–O at 1.78 Å. Between atoms other than H it is O–O at 2.76 Å.", "Another structure of this formula, one from the Materials Project in space group P2_1/c, lies 1 meV per atom above the crystal, which counts as a tie, and its volume is about 6% larger.", "The relaxed crystal is itself among the listed phases, one from the Materials Project, and the Materials Project or the COD lists a sample in its space group.", "No moments survive from a start with parallel spins.", "The band gap is direct, at Γ."]}, "run_times": {"relaxation_and_ground_state": ["The learned potential PET-MAD, first guess at the structure, which DFT may not use (60 atoms): 29 s on 4 vCPUs (AMD EPYC).", "r²SCAN+rVV10 single point (60 atoms, 3×3×3 k-mesh, spin-polarised): 10 s on 16 vCPUs (AMD EPYC).", "r²SCAN+rVV10 relaxation, 2 runs (60 atoms): 18 s (72 k-points, 2 steps) and 23 s (3×3×3 k-mesh, 10 steps) on 16 vCPUs (AMD EPYC).", "r²SCAN+rVV10 single point with band energies, 2 runs (60 atoms, 16 k-points): 8 s (bands at 11 k-points) and 21 s (bands at 60 k-points) on 16 vCPUs (AMD EPYC).", "Together these used 23 vCPU-minutes."]}}